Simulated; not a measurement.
{"title": "A matched pair for the selective deposition of Ru: Ru(tmm)(CO)₃, with SiMe₂(C₂H₄CF₃)(NMe₂) as the inhibitor, on Cu(111) and on SiOCH", "precursor": "Ru(tmm)(CO)₃ [tricarbonyl(trimethylenemethane)ruthenium]", "inhibitor": "SiMe₂(C₂H₄CF₃)(NMe₂) [(dimethylamino)dimethyl(3,3,3-trifluoropropyl)silane]", "series": ["Selective deposition: Ru(tmm)(CO)₃ [tricarbonyl(trimethylenemethane)ruthenium], after each inhibitor, on two surfaces. The first is bare Cu(111), and the second is methylated amorphous SiO₂ (a model of SiOCH), with 2.8 Si–CH₃ and 1.4 OH per nm²"], "method": "Plane-wave PAW DFT, on periodic slabs. Learned potentials quenched any glass and proposed the poses and paths, and r²SCAN+rVV10 refined the lowest, so it gives the structures, bond lengths and charges. The other functionals' energies are single points on those structures, with hybrids only where the slab has a gap. A lower pose or path may exist, and only a few sorts of first reaction were searched. On a layer those were up to three sorts at what is left of the surface, and one attack on the inhibitor.", "known_errors": "Such calculations failed our test of whether they predict a measured selectivity. A kinetic rule, which we fixed beforehand, turned their energies into a call of growth on one surface, on the other, or with no selectivity. It was right for 22 of 50 published cases (44%), where always saying “no selectivity” is right for 25. Of the 25 selective cases it got 6 and had 3 backwards, and it called 9 of the other 25 selective. Where all the functionals agreed it was right for 19 of 38. On 24 further cases it got 11, as does that same guess. This tests the slabs, the energies and that rule together, and says nothing of any one energy's accuracy. The simpler comparisons of rates that are given here weren't tested themselves, and neither they nor the methods' agreement should be read as a forecast of whether or where a film grows. Each surface is one small, ideal patch, which is taken to stay as it is. A rate is that of the most reactive site that was found, however scarce, so a face with few such sites can seem as reactive as one with many. Steps, grain boundaries, dirt, later reactions, the precursor's decomposition in the gas and the growth of nuclei are left out, so a ratio of first steps' rates isn't a film's selectivity. This method's transition states missed our check against measurements: r²SCAN+rVV10 put 18 of 19, mostly of small molecules on silicon and metals, lower against the gas than experiments do, and was off by 0.38 eV on average (76% of their mean size, or 3.7 decades in a rate at 250 °C), and rev-vdW-DF2 by 0.30 eV (59%). A second check judged r²SCAN+rVV10's mean errors by pass marks that we fixed beforehand. Its measurements are mostly of small molecules, and its desorptions mostly of weakly bound ones, near 200 K. The 55 free-energy barriers to desorption from metals were 22% off, mostly too high, which passes, but is no better than guessing one value for all (rev-vdW-DF2 was 30% off, mostly too low, and misses). Without Au and Ag r²SCAN+rVV10's error is 32%, which would miss. The 31 on bare oxides and graphite were 18% off, which passes (rev-vdW-DF2 was 29% off, and misses). The 20 prefactors of desorption were 1.5 decades off, mostly too high, which only just passes, but is no better than guessing one value for all. The 16 free-energy barriers to a first reaction on metals were 26% off, mostly too low, which misses (rev-vdW-DF2 was 26% off, mostly too low, and misses). The 14 free-energy barriers to a layer's decomposition on metals were 51% off, mostly too high, which misses, and is no better than guessing one value for all (rev-vdW-DF2 was 50% off, and misses). The worst was four times too high, in a perfect layer that left its fragments no free site, and 3 more layers gave no value. The 10 chances that a precursor reacts at a collision were 4.2 decades off, too high in 8, which misses, and is no better than guessing one value for all (rev-vdW-DF2 was 4.0 decades off, too high in 8, and misses). About half of those references are our estimates from the dose that saturates a face, whereas the calculation is for its best site. The 12 chances that H₂ or CH₄ reacts at a collision with a metal were 1.6 decades off, too high in 12, which passes (rev-vdW-DF2 was 1.0 decades off, too high in 10, and passes). The 43 full layers' densities were 27% off, which misses. On metals the outcome was right for 42 of 43 molecules that react on heating, and 18 of 27 that leave whole, which misses. Another 5 of its slowest cases hadn't ended. No rate was checked for a precursor of Mo, Ru or Hf, on a native oxide, or for any precursor on a layer. The SiOCH slab may not be in its lowest form. ", "definitions": "Energies are electronic ones, in eV, with no zero-point term. A binding energy, a top and a reaction energy count from the surface and the molecule apart, and are negative where they lie lower. A reaction's top is its highest saddle, or what stands in for one, and its products may lie higher still. Its barrier is that top above the whole molecule's bound state, as it's given. No barrier was searched between that state and the gas or a path's start, so the desorption barrier is taken as the binding's size. A reaction's values are those of the site where its path was followed, and its product may lie lower at another. A table of the fastest reaction's rates takes each method's own fastest at each temperature. But on a layer each reaction's way in from the gas was followed too, and gives the top where it's the harder step. A layer's loss counts from the intact layer, with any co-reactant apart. It's that of one of the better-held molecules, so a weaker one may go sooner, and the last ones later. A method that has no value for it is given r²SCAN+rVV10's in the fates. Those and the uptakes are a freshly dosed layer's, before any co-reactant. A star marks what is bound to the surface, and ·H a molecule or ligand that has taken up a hydrogen.", "rates": {"about": "Rates are by transition-state theory, from each named method's energies on r²SCAN+rVV10's structures, with a value for each temperature. The spread is the range of the methods' logarithms. rev-vdW-DF2 and optB88-vdW are close kin, so their agreement shows little. Gases are ideal, with their translation, rigid rotation, symmetry number and spin. Calculated vibrations are r²SCAN+rVV10's harmonic ones, of the whole molecule and of the surface's light atoms that it engages. A small imaginary one counts as real, and any under 50 cm⁻¹ is raised to that. Estimated vibrations come from a rule of ours, which turns a gas's rigid motions into soft vibrations and is fitted to calculated ones, so their prefactors are only typical ones. On 919 calculated states, most of them outside that fit, it misses the free energy's thermal part by 12% on average (about 13-fold in a rate at 280 °C), and by far more with bulky ligands, so it's shifted to match a like calculated state where there is one. For a bulky precursor that is bonded or reacting on an insulator's layer, that shift instead comes from fits of ours to how tightly its structure is held, made on about 4,000 calculated states. With each face left out in turn, they miss those states' thermal part by 5% on average (about threefold in a rate at 250 °C). They're less sure in the most crowded states, and at a top that is no saddle. Every site is taken to cover 0.2 nm², to match the calculated one, to ignore its neighbours and to trap each molecule that strikes it while it's empty. Desorption follows from that by detailed balance. “At once” marks a constant over kT/h, about 10¹³ s⁻¹, where this theory fails and no spread is given. A reaction's rate is how fast an unreacted site is converted for good, if that were its only reaction. A product can fall back until its by-product leaves, or until a further step uses it up, which is assumed to take a second. Only the time that a site spends unreacted is counted, unless a reaction's note says otherwise, so a rate can exceed that step's. A layer's group that leaves as a molecule counts as lost only once it's in the gas. An H atom that splits off an arriving molecule on a metal is assumed not to return. The rate includes the wait for a molecule, so it can't exceed the collisions, and methods that all reach that limit may still differ on the barrier. Tunnelling, other conformers and a weakly bound molecule's free gliding are left out, so the spread isn't the whole error. These are single steps on an ideal face, and not rates of growth.", "celsius": [150, 250, 350], "pressures_Pa": {"precursor": 10, "inhibitor": 100}}, "surfaces": {"Cu(111)": {"is": "bare Cu(111)", "work_function_eV": {"r²SCAN+rVV10": 4.93}}, "SiOCH": {"is": "methylated amorphous SiO₂ (a model of SiOCH), with 2.8 Si–CH₃ and 1.4 OH per nm²", "note": "This is one patch of 1.5 nm² of one glass, whose sites differ from each other and from other patches'. It has strained small rings, and hollows about 5 Å deep. Its methyls are all on top, where a real low-k film also has them inside, and often pores.", "slab's_band_edges_from_the_vacuum_eV": {"r²SCAN+rVV10": {"highest_filled": -7.73, "lowest_empty": -1.43}, "HSE06-D3(BJ)": {"highest_filled": -8.57, "lowest_empty": -1.24}}}}, "precursor_on_the_clean_surfaces": {"Cu(111)": {"cell": "0.88 nm², 64 atoms before the gas, 4×4 k-points and 540 eV", "doubts": ["Some of these results are doubtful; see the notes after them."], "whole_molecule": {"held_by": "3 bonds between its C and the face's Cu and 3 bonds between its Ru and the face's Cu", "shortest_distances_Å": {"its C to the face's Cu": 1.97, "its Ru to the face's Cu": 2.8}, "its_most_stretched_bond": "Ru–C, by 7%", "bader_charge_of_the_bound_molecule_e": -0.49, "binding_energy_eV": {"r²SCAN+rVV10": -0.74, "rev-vdW-DF2": -0.19, "optB88-vdW": -0.2, "spread": "0.55 eV (74%)"}, "vibrations": "calculated", "desorption": {"log10_prefactor_per_second_at_250_C": 18.4, "log10_rate_constant_per_second": {"r²SCAN+rVV10": [10.4, 11.9, 12.9], "rev-vdW-DF2": ["at once", "at once", "at once"], "optB88-vdW": ["at once", "at once", "at once"]}}}, "fastest_reaction_by_r²SCAN+rVV10_at_250_C": {"equation": "Ru(tmm)(CO)₃ → Ru(tmm)(CO)₂* + CO*", "doubts": ["Its top is the highest structure on the lowest way through all that DFT's search calculated, and may be no true saddle.", "Some of these results are doubtful; see the notes after them."], "sort": "scission of its Ru–CO bond", "lengths_at_its_top_Å": {"Ru–C, parting": 2.1}, "bader_charge_of_the_gas's_atoms_at_its_end_e": -0.65, "barrier_eV": {"r²SCAN+rVV10": 0.12, "rev-vdW-DF2": 0.14, "optB88-vdW": 0.16, "spread": "0.04 eV (33%)"}, "top_eV": {"r²SCAN+rVV10": -0.62, "rev-vdW-DF2": -0.05, "optB88-vdW": -0.04, "spread": "0.58 eV (94%)"}, "reaction_energy_eV": {"r²SCAN+rVV10": -1.67, "rev-vdW-DF2": -1.08, "optB88-vdW": -1.12, "spread": "0.59 eV (35%)"}, "vibrations": "calculated", "log10_prefactor_per_second_at_250_C": 13.4, "notes_on_the_results": {"doubts": ["An approximate top stands in for its transition state, so its rate is rough. By r²SCAN+rVV10 at 250 °C its product mostly falls back, so its rate rests on the assumed further step, and would be higher if that is quicker, as when its parts move apart on the metal or one of them desorbs."]}}, "other_reactions": [{"equation": "Ru(tmm)(CO)₃ → Ru(CO)₃* + tmm*", "doubts": ["Some of these results are doubtful; see the notes after them."], "r²SCAN+rVV10": {"top_eV": -0.54, "reaction_energy_eV": -1.66}, "notes_on_the_results": {"doubts": ["At 250 °C its product mostly falls back.", "One of its bonds parts where no saddle was located, so its saddle is that of another stage.", "Its saddle is very loose, or another motion's.", "On its path the molecule comes near its periodic image, so the values include that contact."]}}, {"equation": "Ru(tmm)(CO)₃ → C₇H₅O₃Ru* + H*, by C–H scission", "r²SCAN+rVV10": {"top_eV": -0.05, "reaction_energy_eV": -0.54}}], "notes_on_the_results": {"doubts": ["The lowest pose, at -1.38 eV in r²SCAN+rVV10, has one of the molecule's own bonds open. It isn't taken as the bound molecule, as a reaction's path opens such a bond on its way. That can be easy, and a molecule that settles in that pose is held more firmly, and may face higher barriers, than is given."]}}, "SiOCH": {"cell": "1.45 nm², 109 atoms before the gas, 1×1 k-points and 540 eV", "whole_molecule": {"held_by": "1 hydrogen bond between its O and the face's H", "shortest_distances_Å": {"its O to the face's H": 2.1}, "bader_charge_of_the_bound_molecule_e": 0.0, "binding_energy_eV": {"r²SCAN+rVV10": -0.62, "rev-vdW-DF2": -0.55, "optB88-vdW": -0.78, "HSE06-D3(BJ)": -0.7, "ωB97M-V": -0.64, "spread": "0.23 eV (37%)"}, "vibrations": "calculated", "desorption": {"log10_prefactor_per_second_at_250_C": 17.4, "log10_rate_constant_per_second": {"r²SCAN+rVV10": [11.4, 12.6, "at once"], "rev-vdW-DF2": [12.3, "at once", "at once"], "optB88-vdW": [9.5, 11.0, 12.0], "HSE06-D3(BJ)": [10.5, 11.8, 12.7], "ωB97M-V": [11.2, 12.4, "at once"], "spread": [2.8, null, null]}}}, "fastest_reaction_by_r²SCAN+rVV10_at_250_C": {"equation": "O–H* + Ru(tmm)(CO)₃ → O–Ru(CO)₃(tmm·H)*", "doubts": ["Some of these results are doubtful; see the notes after them."], "sort": "addition of the face's O–H to its tmm ligand and its Ru", "lengths_at_its_top_Å": {"O–H, parting": 0.99, "H–C, forming": 1.87, "Ru–O, forming": 2.7}, "bader_charge_of_the_gas's_atoms_at_its_end_e": 0.73, "barrier_eV": {"r²SCAN+rVV10": 1.07, "rev-vdW-DF2": 1.01, "optB88-vdW": 1.0, "HSE06-D3(BJ)": 1.14, "ωB97M-V": 1.27, "spread": "0.27 eV (25%)"}, "top_eV": {"r²SCAN+rVV10": 0.46, "rev-vdW-DF2": 0.47, "optB88-vdW": 0.22, "HSE06-D3(BJ)": 0.44, "ωB97M-V": 0.63, "spread": "0.41 eV (89%)"}, "reaction_energy_eV": {"r²SCAN+rVV10": -0.94, "rev-vdW-DF2": -0.77, "optB88-vdW": -1.09, "HSE06-D3(BJ)": -0.95, "ωB97M-V": -1.05, "spread": "0.32 eV (34%)"}, "vibrations": "calculated", "log10_prefactor_per_second_at_250_C": 13.0, "notes_on_the_results": {"doubts": ["By r²SCAN+rVV10 at 250 °C its product mostly falls back, so its rate rests on the assumed further step, and would be higher if that is quicker.", "Its saddle is very loose, or another motion's.", "Its reaction energy is that of a lower form of the product, to which no way was calculated."]}}, "other_reactions": [{"equation": "Ru(tmm)(CO)₃ → Ru(tmm)(CO)₂* + CO", "r²SCAN+rVV10": {"top_eV": 1.2, "reaction_energy_with_the_by_product_in_the_gas_eV": 1.17}}]}}, "inhibitor_on_the_clean_surfaces": {"Cu(111)": {"cell": "0.88 nm², 64 atoms before the gas, 4×4 k-points and 570 eV", "doubts": ["Some of these results are doubtful; see the notes after them."], "whole_molecule": {"held_by": "no bond or hydrogen bond, going by distances", "shortest_distances_Å": {"its N to the face's Cu": 2.35}, "its_most_stretched_bond": "Si–N, by 4%", "bader_charge_of_the_bound_molecule_e": -0.04, "binding_energy_eV": {"r²SCAN+rVV10": -1.13, "rev-vdW-DF2": -0.79, "optB88-vdW": -1.02, "spread": "0.34 eV (30%)"}, "vibrations": "calculated", "desorption": {"log10_prefactor_per_second_at_250_C": 19.3, "log10_rate_constant_per_second": {"r²SCAN+rVV10": [6.6, 9.0, 10.7], "rev-vdW-DF2": [10.7, 12.4, "at once"], "optB88-vdW": [7.9, 10.1, 11.6], "spread": [4.1, 3.4, null]}}}, "fastest_reaction_by_r²SCAN+rVV10_at_250_C": {"equation": "SiMe₂(C₂H₄CF₃)(NMe₂) → C₇H₁₅F₃NSi* + H*, by C–H scission", "doubts": ["Some of these results are doubtful; see the notes after them."], "sort": "scission of one of its C–H bonds", "lengths_at_its_top_Å": {"C–H, parting": 2.1}, "bader_charge_of_the_gas's_atoms_at_its_end_e": -0.3, "barrier_eV": {"r²SCAN+rVV10": 1.01, "rev-vdW-DF2": 0.89, "optB88-vdW": 0.96, "spread": "0.12 eV (12%)"}, "top_eV": {"r²SCAN+rVV10": -0.12, "rev-vdW-DF2": 0.1, "optB88-vdW": -0.06, "spread": "0.22 eV (183%)"}, "reaction_energy_eV": {"r²SCAN+rVV10": -0.41, "rev-vdW-DF2": -0.08, "optB88-vdW": -0.24, "spread": "0.33 eV (80%)"}, "vibrations": "calculated", "log10_prefactor_per_second_at_250_C": 13.4, "notes_on_the_results": {"doubts": ["By r²SCAN+rVV10 at 250 °C its H could return within a second, so its rate holds only if that H is carried off.", "On its path the molecule comes near its periodic image, so the values include that contact."]}}, "log10_rate_of_the_fastest_reaction_per_site_per_second": {"r²SCAN+rVV10": [1.5, 1.0, 0.7], "rev-vdW-DF2": [-1.2, -1.2, -1.1], "optB88-vdW": [0.7, 0.4, 0.2], "spread": [2.7, 2.2, 1.8]}, "other_reactions": [{"equation": "SiMe₂(C₂H₄CF₃)(NMe₂) → SiMe₂(C₂H₄CF₃)* + NMe₂*", "doubts": ["Some of these results are doubtful; see the notes after them."], "r²SCAN+rVV10": {"top_eV": 0.67, "reaction_energy_eV": -0.61}, "notes_on_the_results": {"doubts": ["At 250 °C its product mostly falls back.", "On its path the molecule comes near its periodic image, so the values include that contact."]}}], "notes_on_the_results": {"doubts": ["The bound molecule comes within 2.6 Å of its periodic image, so its energy includes that contact."]}}, "SiOCH": {"cell": "1.45 nm², 109 atoms before the gas, 1×1 k-points and 570 eV", "whole_molecule": {"held_by": "1 hydrogen bond between its N and the face's H", "shortest_distances_Å": {"its N to the face's H": 1.65}, "bader_charge_of_the_bound_molecule_e": 0.07, "binding_energy_eV": {"r²SCAN+rVV10": -0.93, "rev-vdW-DF2": -0.88, "optB88-vdW": -1.15, "HSE06-D3(BJ)": -0.96, "ωB97M-V": -0.91, "spread": "0.27 eV (29%)"}, "vibrations": "calculated", "desorption": {"log10_prefactor_per_second_at_250_C": 18.8, "log10_rate_constant_per_second": {"r²SCAN+rVV10": [8.9, 10.8, 12.1], "rev-vdW-DF2": [9.5, 11.3, 12.5], "optB88-vdW": [6.2, 8.7, 10.3], "HSE06-D3(BJ)": [8.6, 10.5, 11.9], "ωB97M-V": [9.1, 11.0, 12.2], "spread": [3.3, 2.6, 2.2]}}}, "fastest_reaction_by_r²SCAN+rVV10_at_250_C": {"equation": "O–H* + SiMe₂(C₂H₄CF₃)(NMe₂) → O–SiMe₂(C₂H₄CF₃)* + HNMe₂", "sort": "exchange of its NMe₂ with the face's O–H", "lengths_at_its_top_Å": {"O–H, parting": 1.6, "H–N, forming": 1.06, "Si–O, forming": 2.43}, "barrier_eV": {"r²SCAN+rVV10": 0.51, "rev-vdW-DF2": 0.5, "optB88-vdW": 0.44, "HSE06-D3(BJ)": 0.56, "ωB97M-V": 0.45, "spread": "0.12 eV (24%)"}, "top_eV": {"r²SCAN+rVV10": -0.42, "rev-vdW-DF2": -0.38, "optB88-vdW": -0.72, "HSE06-D3(BJ)": -0.39, "ωB97M-V": -0.46, "spread": "0.34 eV (81%)"}, "reaction_energy_with_the_by_product_in_the_gas_eV": {"r²SCAN+rVV10": -1.23, "rev-vdW-DF2": -1.11, "optB88-vdW": -1.38, "HSE06-D3(BJ)": -1.27, "ωB97M-V": -1.26, "spread": "0.27 eV (22%)"}, "desorption_barrier_of_the_by_product_eV": {"r²SCAN+rVV10": 0.36, "rev-vdW-DF2": 0.33, "optB88-vdW": 0.46, "HSE06-D3(BJ)": 0.37, "ωB97M-V": 0.37, "spread": "0.13 eV (36%)"}, "vibrations": "calculated", "log10_prefactor_per_second_at_250_C": 11.3}, "log10_rate_of_the_fastest_reaction_per_site_per_second": {"r²SCAN+rVV10": [1.1, 0.4, -0.1], "rev-vdW-DF2": [0.6, 0.0, -0.4], "optB88-vdW": [4.5, 3.2, 2.3], "HSE06-D3(BJ)": [0.7, 0.1, -0.3], "ωB97M-V": [1.5, 0.8, 0.2], "spread": [3.9, 3.2, 2.7]}}}, "inhibitor_layers": {"Cu(111)": {"no_layer": "No layer was built, since by r²SCAN+rVV10 the whole molecule leaves within a second even at 100 °C, and no reaction that was found would leave a lasting product within an hour at 1 kPa and up to 400 °C."}, "SiOCH": {"form": "a layer of SiC₅H₁₀F₃ from SiMe₂(C₂H₄CF₃)(NMe₂), held by Si–O bonds, in place of some of the face's H (SiMe₂(C₂H₄CF₃)(NMe₂) + H* → SiC₅H₁₀F₃* + C₂H₇N)", "doubts": ["Some of these results are doubtful; see the notes after them."], "molecules_in_the_cell": 1, "molecules_per_nm2": 0.7, "height_Å": 3.5, "bonds_to_the_face": {"Si–O": {"for_each_molecule": 1.0, "mean_Å": 1.64}}, "share_of_the_face_hidden_from_above": 0.3, "widest_opening_from_above_Å": 8.3, "face's_protons_left_in_the_cell": {"O–H": 1}, "energy_of_adding_the_first_eV": {"r²SCAN+rVV10": -1.22, "rev-vdW-DF2": -1.11, "optB88-vdW": -1.38, "HSE06-D3(BJ)": -1.27, "ωB97M-V": -1.26, "spread": "0.27 eV (22%)"}, "notes_on_the_results": {"doubts": ["The layer that we call full hides 30% of the face, not counting the face's own groups, and has an opening 8.3 Å wide. One more molecule can be added, and only our criterion on its energy stops the layer there."]}}}, "precursor_on_a_full_layer": {"SiOCH": {"cell": "1.45 nm², with 127 atoms in the slab and its layer, 1×1 k-points and a cutoff of 570 eV", "not_searched": ["No attack on the inhibitor was searched, since none of the usual sorts suits it and this precursor."], "whole_molecule": {"held_by": "no bond or hydrogen bond, going by distances", "shortest_distances_Å": {"its H to an inhibitor's F": 2.5}, "height_of_its_Ru_above_the_undisturbed_layer's_highest_heavy_atom_Å": 0.2, "bader_charge_of_the_bound_molecule_e": 0.0, "binding_energy_eV": {"r²SCAN+rVV10": -0.6, "rev-vdW-DF2": -0.53, "optB88-vdW": -0.78, "HSE06-D3(BJ)": -0.63, "ωB97M-V": -0.63, "spread": "0.25 eV (42%)"}, "vibrations": "estimated", "desorption": {"log10_prefactor_per_second_at_250_C": 17.6, "log10_rate_constant_per_second": {"r²SCAN+rVV10": [11.7, 12.9, "at once"], "rev-vdW-DF2": [12.6, "at once", "at once"], "optB88-vdW": [9.6, 11.1, 12.1], "HSE06-D3(BJ)": [11.4, 12.6, "at once"], "ωB97M-V": [11.3, 12.5, "at once"], "spread": [3.0, null, null]}}}, "fastest_reaction_by_r²SCAN+rVV10_at_250_C": {"equation": "Ru(tmm)(CO)₃ → Ru(tmm)(CO)₂* + CO", "sort": "loss of its CO to the gas", "lengths_at_its_top_Å": {"Ru–C, parting": 3.1, "Ru–O, forming": 2.94}, "barrier_eV": {"r²SCAN+rVV10": 1.94, "rev-vdW-DF2": 1.98, "optB88-vdW": 1.85, "HSE06-D3(BJ)": 1.95, "ωB97M-V": 1.68, "spread": "0.30 eV (15%)"}, "top_eV": {"r²SCAN+rVV10": 1.34, "rev-vdW-DF2": 1.45, "optB88-vdW": 1.07, "HSE06-D3(BJ)": 1.32, "ωB97M-V": 1.05, "spread": "0.40 eV (30%)"}, "reaction_energy_with_the_by_product_in_the_gas_eV": {"r²SCAN+rVV10": 1.49, "rev-vdW-DF2": 1.55, "optB88-vdW": 1.28, "HSE06-D3(BJ)": 1.45, "ωB97M-V": 1.14, "spread": "0.41 eV (28%)"}, "desorption_barrier_of_the_by_product_eV": {"r²SCAN+rVV10": 0.19, "rev-vdW-DF2": 0.1, "optB88-vdW": 0.21, "HSE06-D3(BJ)": 0.15, "ωB97M-V": 0.19, "spread": "0.11 eV (58%)"}, "vibrations": "estimated", "log10_prefactor_per_second_at_250_C": 13.2}, "log10_rate_of_the_fastest_reaction_per_site_per_second": {"r²SCAN+rVV10": [-17.1, -13.9, -11.7], "rev-vdW-DF2": [-18.3, -14.9, -12.6], "optB88-vdW": [-13.9, -11.3, -9.5], "HSE06-D3(BJ)": [-16.9, -13.7, -11.6], "ωB97M-V": [-13.6, -11.1, -9.4], "spread": [4.7, 3.8, 3.2]}, "other_reactions": [{"equation": "O–H* + Ru(tmm)(CO)₃ → O–Ru(CO)₃(tmm·H)*", "doubts": ["Some of these results are doubtful; see the notes after them."], "r²SCAN+rVV10": {"top_eV": 1.46}, "notes_on_the_results": {"doubts": ["At 250 °C its product mostly falls back.", "Its saddle wasn't followed down to the reactants and the products.", "Other bonds changed too, or an inhibitor was pushed up, and the energies include that."]}}]}}, "precursor_on_a_layer_with_one_molecule_missing": {"SiOCH": "The cell holds one molecule, so this is the clean surface."}, "comparison": {"about": "These are calculated steps on ideal slabs, and no forecast of whether or where a film grows, even where the methods agree. A rule that we built on such steps called 22 of 50 published cases of selective deposition rightly (44%), where always saying “no selectivity” gets 25. What follows comes from the same states as the rates above. The precursor's uptake is how often an empty site gains it for at least a second. Where the bound molecule stays that long, every collision is assumed to count, less any that a calculated saddle before that state turns back. Otherwise it's the collisions times the chance of its likeliest reaction that leaves its central atom there. It has a range where a product can fall back or carry that atom off, or where the whole molecule, if it ignored its neighbours, would fill most sites but leaves within a second, as the further step that uses that state up takes a second or no time. Where r²SCAN+rVV10 has a by-product leave within that second, its calculated exit is the further step, and gives no range. By our own criterion the inhibitor stays where a lone molecule takes the layer's form within 100 s at 100 Pa, and then can't return to the gas within a second. A form that loses an H to a metal, or an acidic one to a bare metallic nitride's N or a metal's adsorbed O (whose hop to the metal is assumed), stays instead unless it's over 0.2 eV uphill in free energy, with that H adsorbed or gone as H₂ at 0.1 Pa, and always where we lack the H's energy. The layer is then taken to be complete, unless heat removes one of its molecules, or takes one over the top of a scission on a metal (other than a β hydrogen's), within a second, which may only thin it, and the precursor then has no rate. Nor has it where a form that wouldn't last crosses such a top, or loses one of two fragments other than H, sooner than it returns to the gas. Otherwise, where no form stays the surface is taken to be clean, though a few molecules may still break there, and where only another form does, whose layer wasn't calculated, the precursor has no rate. A layer is full by our own cut-off on what a further molecule gains, and a missing molecule's site is as it was before the inhibitor came. Further bonds, cross-links and reactions of a molecule's leftover ligands are left out, and only a few sorts of loss were searched. A form that has given off a by-product is assumed not to return, though on a hydroxylated oxide it might, by taking a neighbouring OH's proton.", "the_inhibitor's_fate": {"Cu(111)": {"r²SCAN+rVV10": ["reacts too slowly to stay", "doesn't stay", "doesn't stay"], "rev-vdW-DF2": ["reacts too slowly to stay", "doesn't stay", "doesn't stay"], "optB88-vdW": ["reacts too slowly to stay", "doesn't stay", "doesn't stay"]}, "SiOCH": {"note": "These leave out its decomposition, which has no calculated rate.", "r²SCAN+rVV10": ["stays", "stays", "stays"], "rev-vdW-DF2": ["stays", "stays", "stays"], "optB88-vdW": ["stays", "stays", "stays"], "HSE06-D3(BJ)": ["stays", "stays", "stays"], "ωB97M-V": ["stays", "stays", "stays"]}}, "log10_of_the_precursor's_uptake_on_Cu(111)_over_that_on_SiOCH": {"without the inhibitor": {"r²SCAN+rVV10": [10.9, "8.8 to 10.2", "5.8 to 11.0"], "rev-vdW-DF2": [6.0, "2.7 to 7.3", "0.8 to 8.3"], "optB88-vdW": ["3.1 to 5.0", "0.7 to 5.3", "-1.4 to 6.6"], "spread": [7.8, 8.1, 7.2]}}, "at_250_C": {"the inhibitor": "By r²SCAN+rVV10, on Cu(111) the inhibitor doesn't stay, and on SiOCH it stays. On SiOCH one more molecule would still lower the free energy, by about 0.3 eV, so a real layer may be denser, and may block better. On SiOCH the layer that we call full hides only 30% of the face, not counting any groups of the face's own. On SiOCH no rate is given for the layer's loss by heat or H₂.", "without the inhibitor": "By r²SCAN+rVV10, on Cu(111) the precursor is taken up by reacting (Ru(tmm)(CO)₃ → Ru(tmm)(CO)₂* + CO*), at very roughly 10^3 s⁻¹, or at about 10^4 s⁻¹ if the product of another path (Ru(tmm)(CO)₃ → Ru(CO)₃* + tmm*), which can fall back, is used up at once. On Cu(111) the top is approximate, so the rate is rough. On SiOCH the precursor is taken up by reacting (O–H* + Ru(tmm)(CO)₃ → O–Ru(CO)₃(tmm·H)*), at about 10^-6 s⁻¹. On SiOCH that reaction may have an easier way than the one that is given, so the rate may be too low. Its calculated uptake is at least tenfold faster on Cu(111) by r²SCAN+rVV10 and rev-vdW-DF2, but left undecided between the two by optB88-vdW."}}, "run_times": {"about": "Measured hours of all the calculations that this pair draws on, most of which other records share. A card is a GPU.", "programs": ["dft", "dft", "PET-MAD-S 1.6.0", "dft-python", "simple-dftd3 1.7"], "r²SCAN+rVV10": {"core_hours": 1215.28, "card_hours": 0.31}, "rev-vdW-DF2": {"core_hours": 95.86}, "optB88-vdW": {"core_hours": 84.18}, "HSE06-D3(BJ)": {"core_hours": 29.51, "card_hours": 0.06}, "ωB97M-V": {"core_hours": 77.28, "card_hours": 0.12}, "searches, and other runs": {"core_hours": 488.78, "card_hours": 0.13}}}